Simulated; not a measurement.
{"material": "amorphous Hf₇₆Sc₁₄Ta₁₀ oxide", "nominal_atomic_percent": {"Hf": 25.5, "O": 66.44, "Sc": 4.7, "Ta": 3.36}, "how_its_cells_were_made": "The learned potential PET-MAD-S 1.6 cooled 6 melts of about 100 atoms (starting temperature 4100 to 4500 K) at 89 to 98 K/ps, with its pressure corrected to DFT's, to 45% of their starting temperature, and then to 300 K in a few ps. VASP, in r²SCAN+rVV10 without spin, then relaxed each glass's atoms and volume at 0 K. Springs kept the hot anions from pairing. So fast a quench leaves more disorder than a real glass has, and the composition may really crystallise or unmix.", "cell": "Number 5 of 6. One cell's values scatter about the glass's.", "atoms_in_the_cell": {"Hf": 25, "O": 66, "Sc": 4, "Ta": 4}, "structure": {"method": "A learned potential's quench, last relaxed in r²SCAN+rVV10 by our DFT code.", "cubic_cell_side_angstrom": 10.715, "positions_angstrom": {"Hf": [[2.02, 1.32, 2.38], [7.2, 1.58, 9.7], [1.95, 4.31, 0.16], [8.88, 8.41, 1.45], [10.16, 3.98, 8.65], [2.07, 2.86, 5.97], [5.47, 3.87, 1.63], [4.89, 2.11, 7.41], [7.65, 3.16, 6.0], [7.38, 6.09, 7.24], [9.54, 0.32, 4.26], [9.75, 8.15, 6.07], [4.96, 6.04, 4.92], [7.46, 8.53, 9.43], [1.77, 9.26, 0.77], [7.45, 10.71, 6.86], [1.51, 10.31, 7.13], [8.14, 5.74, 3.57], [2.76, 4.47, 3.17], [6.8, 8.76, 3.92], [7.27, 0.93, 2.09], [4.43, 8.77, 7.3], [4.75, 1.33, 4.27], [3.45, 8.84, 4.04], [0.89, 6.93, 3.03]], "O": [[3.16, 3.23, 7.74], [5.2, 8.18, 5.27], [1.18, 4.17, 4.49], [0.98, 1.38, 6.56], [6.33, 0.08, 3.87], [0.02, 9.84, 5.38], [8.62, 1.33, 5.74], [9.21, 8.82, 10.27], [0.44, 7.1, 5.01], [6.26, 0.36, 0.42], [8.69, 1.15, 0.43], [0.47, 1.39, 3.71], [5.46, 8.88, 9.04], [10.22, 6.32, 7.53], [1.89, 5.68, 1.7], [3.28, 0.09, 3.57], [0.53, 0.06, 9.02], [8.45, 4.33, 7.48], [3.09, 6.66, 3.89], [8.19, 9.5, 5.36], [5.28, 6.57, 7.17], [0.5, 0.31, 1.13], [5.52, 10.45, 6.71], [0.09, 8.03, 1.59], [7.03, 1.91, 7.61], [5.04, 8.84, 2.79], [1.16, 3.17, 1.9], [10.16, 5.46, 3.11], [8.6, 7.77, 3.49], [3.66, 8.61, 0.4], [5.69, 5.69, 0.7], [6.72, 3.34, 10.7], [2.86, 9.2, 5.95], [3.05, 2.56, 3.83], [3.57, 4.81, 5.87], [9.05, 3.96, 4.75], [2.93, 0.36, 0.78], [0.64, 3.99, 7.01], [9.23, 4.43, 10.39], [9.29, 2.14, 8.93], [0.82, 2.78, 9.99], [3.17, 10.01, 8.37], [1.99, 8.73, 2.72], [6.87, 8.39, 0.72], [7.76, 10.46, 8.77], [8.44, 10.05, 2.68], [5.6, 4.11, 7.86], [2.81, 6.85, 7.78], [5.1, 1.36, 9.21], [7.42, 6.33, 9.34], [0.4, 8.62, 7.53], [8.64, 6.44, 5.59], [0.82, 5.38, 9.52], [4.75, 4.67, 3.37], [3.58, 1.39, 6.04], [7.44, 4.34, 2.22], [1.27, 8.07, 9.98], [3.5, 3.57, 1.32], [6.68, 5.01, 5.46], [6.31, 6.75, 3.45], [3.45, 4.96, 9.67], [5.84, 2.48, 5.5], [8.73, 1.91, 3.08], [5.63, 2.09, 2.56], [8.45, 6.42, 1.39], [7.93, 8.09, 7.44]], "Sc": [[4.44, 10.41, 10.2], [10.47, 5.23, 5.65], [10.25, 3.29, 3.18], [5.15, 7.58, 1.24]], "Ta": [[10.47, 1.18, 10.21], [7.65, 5.19, 0.23], [3.96, 5.05, 7.86], [1.07, 7.04, 8.51]]}}, "density": {"method": "The volume that VASP's r²SCAN+rVV10 gave after the learned potential's quench.", "known_error": "It was 4% from the measured density (root mean square) in 45 oxide glasses and dense films.", "g_per_cm3": 8.67}, "thermal_conductivity": {"method": "Calculated by the harmonic theory of Allen and Feldman, in r²SCAN+rVV10 without spin, by our plane-wave PAW DFT code. That relaxed the cell's atoms again at its volume, to 0.003 eV/Å, and found its force constants by perturbation theory, at 500 eV and Γ. They were interpolated to 4×4×4 wavevectors, with the long-ranged forces of the Born charges. A mode's diffusivity sums its couplings to the others by the heat flux, and we gave that sum's delta function a Gaussian's standard deviation of 1.1 meV, which is four spacings of the lower half of the modes. The modes have Bose–Einstein statistics, and the structure is frozen at every temperature. Anharmonicity, the long free paths of sound waves, any electrons' heat and a film's interfaces are left out.", "known_error": "It usually reads low, and it failed its check on films. For about 55 bulk oxide glasses at room temperature, it gave a median 0.8 of the measured value, and 0.65 to 1.1 for eight in ten. About a quarter of those were measured as diffusivities, which we multiplied by our own heat capacities. For 19 oxide and nitride films the median was 0.8 too, but that range was 0.5 to 1.6, and it predicted the changes between one laboratory's films no better than assuming none. In–Zn and In–Ga–Zn oxides read 0.45 to 0.75, and no oxide of Hf or Zr could be checked. Other temperatures are nearly unchecked, and the cold values can be much lower still, as Si₃N₄'s was at 100 K.", "at_300_k_w_per_m_k": 0.851, "along_x_y_and_z_at_300_k_w_per_m_k": [0.815, 0.866, 0.873], "by_temperature_w_per_m_k": {"100 K": 0.418, "150 K": 0.579, "200 K": 0.7, "250 K": 0.788, "300 K": 0.851, "400 K": 0.931, "500 K": 0.975, "600 K": 1.0}}, "dielectric_response": {"method": "Perturbation theory in r²SCAN+rVV10 by our DFT code, on a shifted 2×2×2 mesh, with the ions' part from the harmonic modes at Γ. One soft mode can dominate that part in a cell.", "known_error": "These weren't themselves checked against measurements. In 356 oxide cells both constants were a median 2% above those of a method in VASP, whose static constant erred by about 25% against measured oxides. That one was 1.6 to 1.8 times too high for five of nine films with much La or Zr, and only 0.4 to 0.6 of the four highest measured constants, those of Nb₂O₅, SrTa₂O₆, LaLuO₃ and a bismuth borate.", "electronic_dielectric_constant": 4.38, "static_dielectric_constant": 20.6, "mean_born_charges_e": {"Hf": 5.07, "O": -2.5, "Sc": 3.85, "Ta": 5.67}}, "run_times": ["r²SCAN+rVV10 relaxation, perturbation theory with a field and Allen–Feldman sums in our DFT code (99 atoms): 768 s on 16 vCPUs (AMD EPYC)."]}